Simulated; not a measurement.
{"material": "amorphous Si₇₀N₂₂H₈ at 2.144 g/cm³", "nominal_atomic_percent": {"H": 8.0, "N": 22.0, "Si": 70.0}, "how_its_cells_were_made": "Learned potentials (NEPs) cooled 6 melts of about 107 atoms (starting temperature 3000 to 3600 K) at 6.7 to 110 K/ps, at the stated density. Of several coolings of each, the amorphous one of lowest energy was annealed by the learned potential PET-MAD. The amorphous ones were 6 from NEP89. VASP, in r²SCAN+rVV10 without spin, then relaxed each glass's atoms at 0 K. Springs hindered gas molecules from forming while it was hot. The density is an input. So fast a quench leaves far more dangling bonds than a real film has, and the composition may really crystallise or unmix.", "cell": "Number 5 of 6. One cell's values scatter about the glass's.", "atoms_in_the_cell": {"H": 9, "N": 23, "Si": 75}, "structure": {"method": "A learned potential's quench, last relaxed in r²SCAN+rVV10 by our DFT code.", "cubic_cell_side_angstrom": 12.359, "positions_angstrom": {"H": [[9.58, 1.53, 5.46], [9.65, 6.56, 1.02], [9.25, 5.59, 4.89], [11.9, 5.35, 2.21], [4.55, 6.74, 3.07], [9.16, 7.44, 4.43], [9.86, 4.87, 12.05], [11.77, 7.09, 12.24], [10.85, 6.07, 3.27]], "N": [[5.96, 6.41, 9.85], [5.4, 3.5, 9.93], [6.52, 6.73, 4.91], [7.97, 4.65, 8.94], [8.76, 2.88, 10.82], [7.76, 6.88, 7.39], [6.76, 8.18, 12.05], [9.56, 9.55, 11.33], [9.12, 7.22, 0.46], [7.15, 7.29, 2.57], [5.03, 6.25, 7.31], [3.15, 9.67, 10.16], [11.58, 2.58, 2.5], [10.38, 5.91, 8.03], [7.32, 10.95, 11.81], [8.28, 9.57, 1.61], [7.25, 5.18, 11.54], [8.71, 7.16, 10.1], [4.72, 10.32, 12.32], [5.89, 9.8, 9.72], [11.44, 7.27, 11.29], [10.98, 5.31, 2.62], [10.34, 3.04, 8.32]], "Si": [[0.97, 8.05, 6.88], [11.39, 7.37, 8.03], [2.18, 3.62, 11.18], [4.8, 0.59, 10.56], [8.85, 1.22, 11.27], [2.32, 5.96, 10.01], [6.16, 4.04, 2.69], [6.57, 6.0, 6.49], [10.62, 10.81, 6.2], [7.15, 3.69, 6.04], [7.89, 9.96, 3.28], [2.41, 7.48, 5.03], [5.97, 6.3, 3.31], [8.75, 3.09, 9.08], [5.35, 0.3, 4.94], [11.56, 1.07, 1.53], [1.19, 0.93, 5.02], [7.18, 1.97, 7.67], [2.92, 1.29, 8.37], [9.39, 4.14, 5.24], [1.09, 1.94, 9.88], [9.79, 7.8, 11.33], [2.13, 2.5, 6.52], [9.39, 10.39, 9.76], [11.42, 1.64, 8.56], [3.19, 11.27, 7.66], [6.04, 0.94, 1.34], [1.39, 9.61, 10.22], [4.74, 11.38, 1.38], [12.19, 0.03, 6.82], [8.7, 0.44, 4.91], [9.45, 0.31, 0.99], [2.56, 12.24, 1.51], [7.06, 12.22, 6.64], [10.7, 4.37, 7.2], [7.92, 8.57, 6.87], [4.74, 2.9, 1.22], [8.56, 4.15, 12.02], [0.61, 4.33, 6.54], [1.83, 5.93, 7.74], [7.75, 7.99, 1.17], [7.18, 6.87, 11.0], [6.83, 0.25, 11.62], [0.87, 2.72, 3.18], [4.63, 6.9, 8.89], [10.32, 3.74, 3.02], [10.0, 9.26, 7.8], [8.74, 6.19, 8.63], [1.66, 11.18, 3.39], [3.54, 11.02, 11.21], [3.2, 11.8, 5.41], [5.56, 2.75, 4.56], [8.28, 3.33, 1.9], [7.22, 10.18, 8.57], [0.01, 0.6, 11.57], [3.65, 5.87, 6.32], [9.93, 11.0, 4.03], [7.98, 1.08, 2.61], [3.33, 9.68, 4.19], [1.37, 11.17, 12.08], [1.54, 4.73, 4.35], [6.54, 4.76, 9.99], [4.4, 2.88, 11.26], [11.8, 11.32, 2.59], [8.79, 10.51, 0.26], [2.38, 2.34, 1.31], [6.15, 9.73, 11.49], [1.02, 10.43, 7.91], [7.74, 7.91, 4.34], [3.58, 3.82, 5.25], [5.17, 2.1, 8.83], [0.33, 7.46, 10.09], [5.56, 10.77, 3.47], [10.51, 0.12, 10.11], [4.35, 9.35, 8.96]]}}, "density": {"method": "It's an input.", "g_per_cm3": 2.14}, "pressure": {"method": "The static pressure at that density, in r²SCAN+rVV10 by our DFT code.", "known_error": "It was within 1.5 GPa of VASP's in 19 films. It depends on the quench, and isn't a prediction of a deposited film's stress.", "gpa": -2.8}, "thermal_conductivity": {"method": "Calculated by the harmonic theory of Allen and Feldman, in r²SCAN+rVV10 without spin, by our plane-wave PAW DFT code. That relaxed the cell's atoms again at its volume, to 0.003 eV/Å, and found its force constants by perturbation theory, at 500 eV and the k-point (¼, ¼, ¼). They were interpolated to 4×4×4 wavevectors. The long-ranged forces of the Born charges are left out in this cell, where the filled and empty levels at that k-point, which may be a defect's, lie within 0.5 eV, and the levels there are smeared by 0.05 eV. A mode's diffusivity sums its couplings to the others by the heat flux, and we gave that sum's delta function a Gaussian's standard deviation of 1.2 meV, which is four spacings of the lower half of the modes. The modes have Bose–Einstein statistics, and the structure is frozen at every temperature. Anharmonicity, the long free paths of sound waves, any electrons' heat and a film's interfaces are left out.", "known_error": "It failed its check, and can read far too low. For 17 films of silicon nitride, silicon and carbon at room temperature, it gave a median 0.7 of the measured value, and 0.4 to 1.0 for eight in ten. It told them apart no better than one constant does. Hydrogenated silicon came out at a third of the measured value, and a bulk diamond-like carbon at under a tenth. Three carbon films read 0.8 to 1.5 at room temperature, and 0.4 to 0.9 at 100 K.", "cautions": ["Some of these results are doubtful; see the notes after them."], "at_300_k_w_per_m_k": 0.624, "along_x_y_and_z_at_300_k_w_per_m_k": [0.621, 0.615, 0.637], "by_temperature_w_per_m_k": {"100 K": 0.356, "150 K": 0.479, "200 K": 0.551, "250 K": 0.596, "300 K": 0.624, "400 K": 0.657, "500 K": 0.674, "600 K": 0.684}, "notes_on_the_results": {"cautions": ["In this cell, halving or doubling the Gaussian changes the value at 100 K by 11%."]}}, "run_times": ["r²SCAN+rVV10 relaxation, perturbation theory and Allen–Feldman sums in our DFT code (107 atoms): 1,596 s on 16 vCPUs (AMD EPYC)."]}